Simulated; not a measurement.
{"formula": "Ba2In2Se5", "space_group": "Pbca", "property": "relaxed structure and ground state", "method": {"name": "RPBE", "program": "dft", "in_general": "The crystal is relaxed with density functional theory in a plane-wave PAW code, using RPBE, a GGA functional, with spin. DFT starts from a learned potential's guess (PET-MAD or PET-OMat) where that lies near the starting structure, and from the starting structure too where the guess goes far. A few collinear magnetic orders are tried wherever a moment survives, and the relaxation keeps the starting symmetry unless such an order lowers it. All this is at 0 K, for perfectly ordered crystals, without zero-point energy, spin–orbit coupling, a Hubbard U or long-range dispersion forces."}, "values": {"volume_Å3_per_atom": 34.26, "density_g_per_cm3": 4.84, "formation_energy_eV_per_atom": -1.235, "band_gap_eV": 1.47, "least_direct_gap_eV": 1.47, "magnetic_order": "none"}, "structure": {"cell": {"a": 12.715, "b": 14.183, "c": 13.679}, "sites": [["Ba", "8c", -0.0026, 0.1961, 0.0226], ["Ba", "8c", 0.2533, 0.6867, 0.7492], ["In", "8c", 0.0576, 0.5514, 0.2044], ["In", "8c", 0.2235, 0.0317, 0.4668], ["Se", "8c", 0.0077, 0.7268, 0.2267], ["Se", "8c", 0.072, 0.5671, 0.8849], ["Se", "8c", 0.0931, 0.0229, 0.8836], ["Se", "8c", 0.2451, 0.0357, 0.1448], ["Se", "8c", 0.2366, 0.2136, 0.4901]], "relaxed_in": "RPBE", "starting_structure": "a measured one from the Crystallography Open Database", "before_relaxation": {"space_group": "Pbca", "cell": {"a": 12.225, "b": 13.657, "c": 13.182}, "sites": [["Ba", "8c", 0.0049, 0.1926, 0.0299], ["Ba", "8c", 0.2496, 0.6904, 0.744], ["In", "8c", 0.0602, 0.5511, 0.1957], ["In", "8c", 0.2281, 0.0267, 0.4651], ["Se", "8c", 0.0022, 0.7264, 0.2174], ["Se", "8c", 0.0675, 0.5734, 0.8928], ["Se", "8c", 0.0906, 0.0261, 0.876], ["Se", "8c", 0.2334, 0.0431, 0.1449], ["Se", "8c", 0.2403, 0.2113, 0.4874]]}}, "measured": ["Measured at an unlisted temperature: a = 12.225 Å, b = 13.657 Å and c = 13.182 Å (Eisenmann and Hofmann, Zeitschrift für anorganische und allgemeine Chemie 580, 151, 1990; COD 1539701). The relaxed volume is 12.1% larger. In the measured cell, the relaxed fractional coordinates put every atom within 0.18 Å of its measured place."], "notes_on_the_results": {"notes": ["Relaxed Ba₂In₂Se₅: space group Pbca, 72 atoms in the primitive cell, 34.26 Å³ per atom, 4.84 g/cm³", "Neighbours: Ba1 and Ba2 have 8 Se (7 at 3.33 to 3.70 and 1 at 4.19 to 4.23 Å) and 2 In at 4.19 to 4.32 Å [more Se from 4.76 Å]. In1 and In2 have 4 Se at 2.59 to 2.71 Å [InSe₄ tetrahedron, angles 95 to 129°]. Se1 and Se5 have 1 In at 2.59 to 2.61 Å and 4 Ba at 3.33 to 3.59 Å. Se2 has 2 In at 2.63 and 2.65 Å (108° apart) and 2 Ba at 3.41 and 3.70 Å. Se3 has 2 In at 2.71 Å (114° apart) and 3 Ba (1 at 3.34 and 2 at 3.55 Å). Se4 has 2 In at 2.65 Å (100° apart) and 3 Ba (1 at 3.46, 1 at 4.19 and 1 at 4.23 Å).", "Formation energy: −1.235 eV per atom, from bcc Ba (space group Im-3m), tetragonal In (space group I4/mmm) and trigonal Se (space group P3_121).", "Magnetism: no moments survive from a start with parallel spins.", "Band gap (RPBE): 1.47 eV, direct, at Γ."]}, "run_times": {"this_calculation": ["The learned potential PET-MAD, first guess at the structure, which DFT may not use (72 atoms): 16 s on 4 vCPUs (Intel Xeon).", "RPBE single point, 2 runs (72 atoms): 59 s (3×3×3 k-mesh) and 68 s (4 k-points, spin-polarised) on 16 vCPUs (AMD EPYC).", "RPBE relaxation (72 atoms, 4 k-points, 7 steps): 1.8 min on 16 vCPUs (Intel Xeon).", "RPBE single point with band energies, 2 runs (72 atoms, 4 k-points): 70 s (bands at 7 k-points) and 4.5 min (bands at 48 k-points) on 16 vCPUs (Intel Xeon).", "Together these used 2.6 vCPU-hours."]}}